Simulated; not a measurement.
{"formula": "Hf2As", "space_group": "Pnma", "property": "Bader charges", "method": {"name": "r²SCAN, with Bader's analysis of the density", "program": "our DFT code", "known_error": "In our tests on over 100 crystals, our DFT code's and VASP's mean charges of an element differed by 0.01 e in the median, and by about 0.3 e at most, in perchlorates, where our DFT code's match a calculation with all the electrons."}, "notes": ["Sites are numbered by element in the order of the structure's list, and are given only where an element's atoms differ by 0.05 e or more.", "A Bader charge is not an oxidation state: in a salt it's usually smaller, and in an alloy it also counts how the atoms share the space.", "Our own script averages the atoms' charges, and gives any maximum of the density on a bond between two like atoms of a non-metal or metalloid to those atoms.", "Electrons between the atoms, as in an electride, count as an atom's unless the density has a maximum there.", "The values leave out spin–orbit coupling."], "caution": "The crystal's structure or ground state is in some doubt; see the notes after the results.", "values": {"mean_charges_e": {"Hf": 0.91, "As": -1.83}, "charges_of_unlike_sites_e": {"Hf1": 1.09, "Hf2": 0.73}, "mean_basin_volumes_Å3": {"Hf": 17.5, "As": 22.8}}, "structure": {"cell": {"a": 7.213, "b": 3.576, "c": 8.963}, "sites": [["Hf", "4c", 0.0187, 0.25, 0.168], ["Hf", "4c", 0.1478, 0.25, 0.5627], ["As", "4c", 0.2734, 0.25, 0.8492]], "relaxed_in": "r²SCAN", "starting_structure": "a calculated one from the Alexandria database"}, "ground_state": {"method": "r²SCAN", "program": "our DFT code", "energy_above_hull_meV_per_atom": 37, "magnetic_order": "none"}, "notes_on_the_results": {"notes": ["The remaining notes are on the crystal's structure and ground state.", "The crystal lies 37 meV per atom above another structure of this formula, one from the Materials Project in space group Pnnm."]}, "run_times": {"this_property": ["Our DFT code, r²SCAN single point with Bader charges (12 atoms, 360 k-points): 78 s on 4 vCPUs (Intel Xeon)."]}}